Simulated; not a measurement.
{"formula": "V3Ge", "space_group": "P4/mmm", "property": "magnetocrystalline anisotropy and orbital moments", "method": {"name": "r²SCAN with spin–orbit coupling, in the projected form, by second variation, summed by tetrahedra, without the spins' canting", "program": "dft", "known_error": "On 20 ferromagnetic metals in our tests, given their measured structures and orders, it had the measured easy direction for 16 and the anisotropy constant within a factor of two for 10, but another order can reverse its sign. r²SCAN has no unique form for spins that can tilt. On 60 random magnets with small cells, in the DFT code but with smearing, older PAW data and coarser k-meshes, the spin–orbit part in its multicollinear form, which we trust less, differed from the projected form's by a median of 21%, and had the other sign for 6."}, "notes": ["The anisotropy is for 0 K, and includes the dipolar energy. We haven't tested the orbital moments against measurements.", "The remaining notes are on the crystal's structure and ground state.", "r²SCAN can give a metal moments that are too large, or that the real one lacks, and can choose the wrong order."], "caution": "The crystal's structure or ground state is in some doubt; see the notes after the results.", "structure": {"cell": {"a": 4.032, "c": 3.304}, "sites": [["V", "1a", 0, 0, 0], ["V", "2e", 0, 0.5, 0.5], ["Ge", "1c", 0.5, 0.5, 0]], "relaxed_in": "r²SCAN", "starting_structure": "a calculated one from the Alexandria database"}, "values": {"anisotropy_constant_MJ_per_m3": 0.059, "anisotropy_energy_meV_per_magnetic_atom": 0.0099, "easy_axis": "c", "direction_is_clear_of_the_k_point_error": true, "orbital_moments_μB": {"spins along c": {"V2": -0.014}, "spins along a": {"V2": -0.009}}}, "ground_state": {"method": "r²SCAN", "program": "dft", "energy_above_hull_meV_per_atom": 80, "magnetic_order": "antiferromagnetic"}, "notes_on_the_results": {"notes": ["In the calculated order, spins are opposed in all of the V2–V2 pairs at 2.85 Å and in all at 3.30 Å. An element's sites are numbered as they come in the structure. The real crystal's pattern can be another.", "Spin–orbit coupling is added to the collinear state by second variation. In r²SCAN the spin moments within atomic spheres are V2 ±0.81 μB.", "The easy axis is c. Spins at right angles to it, along a, cost 0.0099 meV per magnetic atom more, so K = 0.059 MJ/m³, to within about 0.010 from the k-points and how they are summed.", "In meV per magnetic atom, the energy along a less that along c is made of +0.0043 from spin–orbit coupling in second variation with smearing, +0.0033 from removing the smearing and +0.0023 from the dipolar fields between the atoms (without a sample's shape). Half the change in each element's spin–orbit energy is V +0.0054, Ge −0.0010. That splits what two elements cause together equally between them, and would add up to the first part if second order were exact. The shares leave out what removing the smearing adds, so they are at best a rough guide to which element causes the anisotropy.", "Orbital moments are means over a site's atoms, projected on orthogonalised (Löwdin) atomic orbitals, in second variation, and positive where parallel to the atom's spin.", "The dipolar part is summed over the spin density of the run without spin–orbit coupling. It leaves out each atom's field on itself, taking an atom to be all the points that lie nearest to it. With touching spheres as the atoms, it would be +0.0024 meV per magnetic atom, in place of +0.0023.", "In its projected form, r²SCAN sees the spin density only along the direction that is being tested, so a tilt of the spins away from that direction has no exchange field. Symmetry lets the spins cant when they lie along some of these directions. The projected form leaves out the energy of that canting, which can exceed the whole anisotropy, and reverse its sign.", "The finest k-mesh has 3,456 points. The directions' energies are summed on it by tetrahedra, which have no smearing but converge more slowly with the k-mesh. The density, the spin and orbital moments and the elements' shares have a Gaussian smearing of 0.1 eV. The PAW data and the cutoff, of 429 eV, are the defaults of the DFT code.", "The remaining notes are on the crystal's structure and ground state.", "The crystal lies 80 meV per atom above another structure of this formula, a measured one (COD 1538974) in space group Pm-3n."]}, "run_times": {"this_property": ["r²SCAN single point (8 atoms, 432 k-points, spin-polarised): 13 s on 4 vCPUs (Intel Xeon).", "NumPy and SciPy, dipolar sum over the spin density: 2 s on 4 vCPUs (Intel Xeon).", "r²SCAN single point with force-theorem magnetic anisotropy, continued from the converged state (8 atoms, 432 k-points, 3,456-point k-mesh for the non-self-consistent bands, spin-polarised): 96 s on 4 vCPUs (Intel Xeon).", "Together these used 7.4 vCPU-minutes."]}}